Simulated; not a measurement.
{"formula": "CaAg6Sn2", "space_group": "P4/mmm", "property": "electric field gradients and quadrupole couplings", "method": {"name": "r²SCAN", "program": "dft", "known_error": "In our tests on 74 crystals, 83 quadrupole couplings of various elements lay typically 10% from the measured ones, and within 25% four times in five, though small ones can be far off."}, "notes": ["The gradients are for atoms at rest. Vzz is the tensor's principal value of largest size. A coupling is the size of eQVzz/h, for the isotope's tabulated quadrupole moment Q (Stone, IAEA, INDC(NDS)-0833, 2021). A site's number counts its element's sites in the structure's order.", "Spin–orbit coupling is left out, which can move the gradients at and beside Sn. In our tests it moved some heavy elements' by next to nothing, and Bi's in Bi₂Se₃ by over half.", "The remaining notes are on the crystal's structure and ground state.", "r²SCAN puts grey tin, the reference for Sn, about 0.1 eV per atom too far below white tin, the metal (against the real difference in Mehl et al., arXiv:2010.07168). So a metal's formation energy can be about 0.1 eV too high for each Sn atom, as our fit to measured intermetallics also finds, with a wide scatter. That changes its energy above the hull only where elemental Sn is a competing phase."], "caution": "Some of these results are doubtful; see the notes after them.", "structure": {"cell": {"a": 4.57, "c": 9.257}, "sites": [["Ca", "1a", 0, 0, 0], ["Ag", "1b", 0, 0, 0.5], ["Ag", "1d", 0.5, 0.5, 0.5], ["Ag", "4i", 0, 0.5, 0.3163], ["Sn", "2h", 0.5, 0.5, 0.1498]], "relaxed_in": "r²SCAN", "starting_structure": "a calculated one from the Alexandria database"}, "values": {"sites": {"Ca": {"Vzz_1e21_V_per_m2": 0.59, "asymmetry": 0.0, "Vzz_axis": "along c", "isotope": "43Ca", "quadrupole_coupling_size_MHz": 0.583, "highest_NQR_line_MHz": 0.125}, "Ag1": {"Vzz_1e21_V_per_m2": 4.72, "asymmetry": 0.0}, "Ag2": {"Vzz_1e21_V_per_m2": 3.56, "asymmetry": 0.0}, "Ag3": {"Vzz_1e21_V_per_m2": 4.47, "asymmetry": 0.23}, "Sn": {"Vzz_1e21_V_per_m2": 9.82, "asymmetry": 0.0}}}, "ground_state": {"method": "r²SCAN", "program": "dft", "energy_above_hull_meV_per_atom": 58, "magnetic_order": "none"}, "notes_on_the_results": {"notes": ["At Ag1, Ag2, Ag3 and Sn, a coarser mesh of k-points may change the gradient by up to a quarter, or by 0.04 × 10²¹ V/m² where it is small."]}, "run_times": {"this_property": ["r²SCAN single point with electric field gradients (9 atoms, 1,944 k-points): 21 s on 16 vCPUs (AMD EPYC).", "r²SCAN single point with electric field gradients (9 atoms, 968 k-points): 22 s on 4 vCPUs (AMD EPYC).", "Together these used 7.1 vCPU-minutes."]}}